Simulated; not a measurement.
{"formula": "Ta6O", "space_group": "C2/m", "property": "orbital make-up of the electronic states", "method": {"name": "r²SCAN, with Löwdin's projections of the states", "program": "our DFT code", "known_error": "In our tests on 61 crystals, our DFT code and VASP agreed within 0.05 eV on a centre and 1 point on a share nine times in ten, but another choice of orbitals often changes a share by 10 to 60% of itself, and typically moves a centre by 0.1 eV, or by 0.3 for an early metal's d and 0.7 for a metal's p."}, "notes": ["Our DFT code projects the states on free atoms' orbitals, made orthogonal by Löwdin's method, and our own script averages over energy, so counts and shares are approximate.", "A shell's centre is the mean energy of the middle 80% of its filled states, over all its element's atoms, and its marks are the means around their 10% and 90% points. Its count includes its share of the bonds, so a formally empty shell has one too.", "What a shell has below the lowest energy that is counted, as in the 2s bands of N, O and F, is left out, so its count can be short.", "Energies are from the Fermi level, and states are counted down to −12 eV. A shell may have gaps between its marks, so its centre is a mean and needn't be a level. Weight in a distant band can pull a mark far out, and the centre too.", "Densities of states are of both spins, and are converged to about 5%, except beside narrow peaks and in dips. Those at the Fermi level are averaged over about 0.1 eV, so beside a steep edge they take in its tail.", "The rest of the states lies in shells that aren't named, such as most elements' outer s, or in no orbital, as between the atoms. Most metals' empty p shells aren't projected on, so their neighbours' counts and shares take in part of that weight.", "These states are calculated without spin–orbit coupling, which would split Ta 5d."], "values": {"filled_shells": {"Ta 5d": {"electrons_per_atom": 3.9, "centre_eV": -2.12, "lower_mark_eV": -4.9, "upper_mark_eV": -0.6}, "O 2p": {"electrons_per_atom": 4.8, "centre_eV": -8.49, "lower_mark_eV": -8.8, "upper_mark_eV": -5.5}}, "states_at_the_fermi_level_per_eV_per_atom": 0.52, "mean_states_per_eV_per_atom_in_ranges_from_the_fermi_level": {"−1.5 to 0 eV": 0.92, "−0.3 to 0 eV": 0.55, "0 to 0.3 eV": 0.44, "0 to 1.5 eV": 0.54}, "shares_at_the_fermi_level_percent": {"Ta 5d": 91, "O 2p": 1, "the rest": 8}, "states_at_the_fermi_level_per_eV_per_atom_of_its_element": {"Ta 5d": 0.55, "O 2p": 0.035}}, "structure": {"cell": {"a": 4.874, "b": 9.649, "c": 4.868, "beta": 95.71}, "sites": [["Ta", "4i", 0.2868, 0, 0.7178], ["Ta", "8j", 0.24, 0.1671, 0.2447], ["O", "2a", 0, 0, 0]], "relaxed_in": "r²SCAN", "starting_structure": "a calculated one from the Materials Project"}, "ground_state": {"method": "r²SCAN", "program": "our DFT code", "energy_above_hull_meV_per_atom": 9, "magnetic_order": "none"}, "notes_on_the_results": {"notes": ["Within 1.5 eV of the Fermi level the density of states, per eV and atom and averaged over about 0.1 eV, is highest (1.29) at −1.15 eV. It stays above half of that from −2.68 to −0.38 eV, which reaches beyond those 1.5 eV. Within 1.5 eV of the Fermi level it is lowest (0.36) at +0.35 eV."]}, "run_times": {"this_property": ["Our DFT code, r²SCAN single point with density of states (7 atoms, 8×8×8 k-mesh, 3,150-point k-mesh for the density of states): 19 s on 16 vCPUs (AMD EPYC)."]}}